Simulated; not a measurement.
{"formula": "CrOCl", "space_group": "Pmmn", "property": "relaxed structure and ground state", "method": {"name": "r²SCAN", "program": "VASP 6.6.1", "in_general": "The crystal is relaxed with density functional theory in VASP, a plane-wave PAW code, using r²SCAN, a meta-GGA functional, with spin. DFT starts from a learned potential's guess (PET-MAD or PET-OMat) where that lies near the starting structure, and from the starting structure too where the guess goes far. A few collinear magnetic orders are tried wherever a moment survives, and the relaxation keeps the starting symmetry unless such an order lowers it. All this is at 0 K, for perfectly ordered crystals, without zero-point energy, spin–orbit coupling, a Hubbard U or long-range dispersion forces. VASP gives the energies, forces and stresses, and our own optimiser moves the atoms and the cell, with the stress corrected for the finite cutoff."}, "caution": "Some of these results are doubtful; see the notes after them.", "structure": {"origin_choice": 2, "cell": {"a": 3.192, "b": 3.862, "c": 8.004}, "sites": [["Cr", "2a", 0.25, 0.25, 0.1051], ["O", "2b", 0.25, 0.75, 0.0515], ["Cl", "2b", 0.25, 0.75, 0.6835]], "relaxed_in": "r²SCAN", "starting_structure": "a calculated one from the Materials Project", "before_relaxation": {"space_group": "Pmmn", "origin_choice": 2, "cell": {"a": 3.19, "b": 3.867, "c": 7.952}, "sites": [["Cr", "2a", 0.25, 0.25, 0.106], ["O", "2b", 0.25, 0.75, 0.0522], ["Cl", "2b", 0.25, 0.75, 0.6814]]}}, "values": {"volume_Å3_per_atom": 16.45, "density_g_per_cm3": 3.48, "formation_energy_eV_per_atom": -2.023, "cohesive_energy_eV_per_atom": 4.54, "band_gap_eV": 1.61, "least_direct_gap_eV": 1.76, "magnetic_order": "ferromagnetic", "net_spin_moment_μB_per_formula_unit": 3.0, "largest_atomic_spin_moment_μB": 2.44}, "notes_on_the_results": {"notes": ["Relaxed CrOCl: space group Pmmn, 6 atoms in the primitive cell, 16.45 Å³ per atom, 3.48 g/cm³", "Neighbours: Cr has 4 O (2 at 1.98 and 2 at 2.03 Å) and 2 Cl at 2.33 Å [CrO₄Cl₂ octahedron, angles 82 to 104°]. O has 4 Cr (2 at 1.98 and 2 at 2.03 Å). Cl has 2 Cr at 2.33 Å (87° apart). The shortest Cr–Cr distance is 3.02 Å.", "The strongest bonds, judged by their lengths, form layers, and the shortest contact between those is Cl–Cl at 3.86 Å.", "Formation energy: −2.023 eV per atom, from antiferromagnetic bcc Cr (space group Im-3m), O₂ molecules and Cl₂ molecules.", "Magnetism: undecided, since the lowest states are too close to rank with confidence. One has opposed spins and no net moment, and the results here are for another, which is ferromagnetic, with a net moment of 3.00 μB per formula unit (μ₀M = 0.709 T). The pairs that O bridges at over 140° are Cr–O–Cr at 3.86 Å (155°). The moments within atomic spheres, whose radii are about 0.4 of each atom's shortest bond and so grow with it, are Cr 2.44 μB.", "This is the lowest state found from ten collinear starts. On the structure relaxed from parallel spins, rougher runs with fewer k-points give the states these energies in meV per Cr, by the share of Cr–Cr pairs that are opposed: none at 3.02 Å, none at 3.86 Å and all at 6.81 Å, −0.5; parallel, 0; 1/4 at 3.02 Å, none at 3.86 Å and 1/4 at 6.81 Å, +1.4; 1/4 at 3.02 Å, none at 3.86 Å and 3/4 at 6.81 Å, +2.8; half at 3.02 Å, all at 3.86 Å and half at 6.81 Å, +23. With each relaxed and with the full k-points, the best other state lies within 0.1 meV per Cr of it. The gap depends on the order: in r²SCAN and on the same k-points, the other state, with opposed spins and no net moment, has a gap that is 0.05 eV wider. In the rougher runs, an opposed order at +5.4 meV per Cr has a gap in r²SCAN that is 0.54 eV wider than parallel spins'. The list leaves out further states, from +5.4 up.", "Band gap (r²SCAN): 1.61 eV, indirect, from the zone-boundary point k = (0, 0, 0.5) to a point near k = (0.31, 0, 0.5). Both edges belong to the majority spin. The least direct gap within one spin is 1.76 eV, at the zone-boundary point k = (0, 0, 0.5). Here k is in the reciprocal axes of the conventional cell."]}, "run_times": {"this_calculation": ["VASP, r²SCAN single point, 13 runs (light settings): from 32 s (6 atoms, 48 k-points) to 8.0 min (24 atoms, 12 k-points, spin-polarised) on 4 vCPUs (AMD EPYC), summing to 34 min.", "The learned potential PET-OMat, finite-difference Hessian to precondition DFT's relaxation, 5 runs: from 8 s (12 atoms) to 11 s (6 atoms) on 4 vCPUs (AMD EPYC), summing to 48 s.", "VASP, r²SCAN relaxation (6 atoms, 48 k-points, spin-polarised, 6 steps): 6.1 min on 4 vCPUs (AMD EPYC).", "VASP, r²SCAN relaxation, 4 runs (spin-polarised): from 2.5 min (6 atoms, 224 k-points, 3 steps) to 26 min (24 atoms, 16 k-points, 4 steps) on 16 vCPUs, summing to 43 min.", "VASP, r²SCAN relaxation (24 atoms, 56 k-points, spin-polarised, 5 steps): 26 min on 32 vCPUs (AMD EPYC).", "VASP, r²SCAN single point with band energies (6 atoms, 224 k-points, bands at 126 k-points, spin-polarised): 2.3 min on 16 vCPUs (AMD EPYC).", "Together these used 29 vCPU-hours."]}}